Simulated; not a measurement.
{"formula": "YZnAsO", "space_group": "P4/nmm", "property": "point defect", "of": {"defect": "Zr on Y's site"}, "method": {"name": "HSE06 supercell at one k-point, with the atoms held where r²SCAN left them after a search in PBEsol, and corrected for its size", "program": "VASP 6.6.1, with our DFT code for the band gap and the permittivities, and pydefect 0.10.1 for the correction", "known_error": "Twenty donors' levels were 0.13 eV from measured ones on average, but the eight deeper than 0.1 eV were 0.3 off and the worst 1.2."}, "notes": ["Charges from +1 to −1 were calculated, in a supercell of 64 atoms whose images lie 11.1 Å apart. There, at one mean-value k-point, away from Γ, VASP relaxed eight defect structures with PBEsol, and then, with r²SCAN, the best at each charge that the defect held. A relaxation stops, often at its first step in the second functional, once it is predicted to gain under 4 meV more in the first or 8 meV in the second, and that gain is counted. One that runs out of steps may have up to 50 meV left. The size correction (after Kumagai and Oba) uses a static permittivity of 18 to 29 by axis.", "Only the nearest neighbours are listed, so longer bonds may be left out.", "The remaining notes are on the crystal's structure and ground state.", "The gap in r²SCAN is typically 20 to 30% too narrow, by our tests."], "caution": "Some of these results are doubtful; see the notes after them.", "structure": {"origin_choice": 2, "cell": {"a": 3.938, "c": 8.88}, "sites": [["Y", "2c", 0.25, 0.25, 0.3783], ["Zn", "2a", 0.75, 0.25, 0], ["As", "2c", 0.25, 0.25, 0.8197], ["O", "2b", 0.75, 0.25, 0.5]], "relaxed_in": "r²SCAN", "starting_structure": "a calculated one from the Materials Project"}, "values": {"host_band_gap_eV": 1.79, "stable_charges": [1, 0], "further_charges_may_be_stable": true, "transition_levels": [{"charges": "+1/0", "above_valence_band_eV": 1.35, "below_conduction_band_eV": 0.45}]}, "ground_state": {"method": "r²SCAN", "program": "our DFT code", "energy_above_hull_meV_per_atom": 0, "magnetic_order": "none"}, "notes_on_the_results": {"notes": ["VASP then ran HSE06 on three of the defect's structures and on the perfect cell, with the atoms held. Those are the states that were stable in r²SCAN or might become so, with any other spin that lay lowest in PBEsol but that neither of the two could hold, and the hybrid hasn't tested any other charge. The valence-band top is the perfect cell's highest level, moved by r²SCAN's step from its k-point to the true top, and the gap of 1.8 eV is HSE06's by our DFT code.", "As the Fermi level rises through the gap, the defect's charge goes from +1 to 0. (+1/0) lies 1.35 eV above the valence-band top and 0.45 eV below the conduction-band bottom. No negative state was found to be stable in the gap (but no starting structure put a second electron into the first one's distortion).", "Counting from the valence-band top, the study from r²SCAN's energies, in the same gap, has (+1/0) at 1.14 eV. That study's energy at a charge of 0 isn't plain r²SCAN's, whose self-interaction tends to spread a carrier. The trapped electron's energy is taken from its orbital, as calculated in the same structure without that carrier.", "At a charge of +1, it has 4 O at 2.08 Å, where Y had 4 O at 2.25 Å. At a charge of 0, with one unpaired electron and 77% of the atoms' spin on one Zr, it has 4 O at 2.11 Å, where Y had 4 O at 2.25 Å.", "With self-interaction taken out, the study in r²SCAN traps an electron 0.66 eV from the conduction-band bottom, at a charge of 0. Methods can differ by half an eV or more on such a carrier, even on one structure.", "Where Zr has a partly filled d or f shell, its levels are less sure, since its structures and spins come from semilocal functionals, and a hybrid too can misplace such a shell. At a charge of −1 the extra electrons spread widely from each of the search's usual starting structures that settled in PBEsol, whose conduction band lies too low. So three distorted starting structures were relaxed again at a k-point where that band lies 0.26 eV higher. None gave a settled structure with those electrons localised in the gap. A DX centre isn't ruled out."]}, "run_times": {"this_property": ["Our DFT code, r²SCAN single point (8 atoms, 64 k-points): 6 s on 4 vCPUs (AMD EPYC).", "Our DFT code, HSE06 single point with band energies (8 atoms, 64 k-points, bands at 1 k-point): 26 s on 16 vCPUs (AMD EPYC).", "Our DFT code, r²SCAN single point with band energies (8 atoms, 128 k-points, bands at 4 k-points): 5 s on 4 vCPUs (AMD EPYC).", "Our DFT code, r²SCAN DFPT Γ-point phonons, permittivity and Born charges with their ground state (8 atoms, 100 k-points, 500-point k-mesh for the density and further k-points of its own for the field's response): 59 s on 16 vCPUs (AMD EPYC).", "pydefect, finite-size charge corrections, 11 runs: 2 to 4 s each on 4 vCPUs (Intel Xeon), summing to 28 s.", "Its runs, timed or not, include those on the perfect crystal, and the semilocal search for the defect's structures."]}}